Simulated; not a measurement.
{"property": "binding of a point defect to a dislocation", "host": "AlN", "host_structure": "wurtzite", "dislocation": "threading mixed (a+c) dislocation", "burgers_vector": "1/3⟨11-23⟩, 5.87 Å long", "line": "[0001]", "glide_plane": "{1-100}", "form": "a bonding that the learned potential proposed, split or spread over 8 Å", "defect": "Co in place of Al", "series": ["Substitutes for Al, and its vacancy, at the threading mixed (a+c) dislocation in AlN, by defect", "Co in place of Al at the dislocations of AlN, by dislocation"], "definition": "The defect's energy in the perfect crystal less that at its best place found at the core, each over the same cell without it, so that a positive value means attraction. The defect is defined by the atoms added and removed, and may take any shape. The main value has the Fermi level at the middle of each method's own gap, and on each side the charge that HSE06 makes stable there, among those found. The cores' own bands keep their filling.", "cell": "A periodic cell of 672 atoms, 10.0 Å long along the line, has two straight dislocations of opposite sign. Each lies 17 Å from the nearest other, and the cell was strained to cancel its mean stress, except along the line. One dislocation takes the defect.", "method": "Plane-wave PAW DFT in our DFT code, at 0 K, with no vibrations or spin–orbit coupling. Every run has a cutoff of 330 eV (the middle of its fade, and below the program's default for many elements) and Gaussian smearing of 0.01 eV. r²SCAN relaxed the structures, at its own lattice. The values in HSE06 and a dielectric-dependent r²SCAN hybrid (23.6% exact exchange, which is 1/ε∞ in r²SCAN) are single points on those. Each supercell's energy follows our DFT code's search for lower electronic states, magnetic ones included. The reference is a perfect supercell of 672 atoms with the same length along the line. Forces are under 0.02 eV/Å, at the k-point (¼, ¼, ¼). Charged cells have Kumagai and Oba's correction, with r²SCAN's static permittivity (a mean of 8.2), and the two cells are aligned by the potential at the atoms farthest from the cores. A charge counts only where our own test finds its carriers bound to the defect, and not spread through the cell or along a core. A carrier that only a hybrid's own relaxation would trap is missed.", "search": "At the core the learned potential PET-OMat made 65 relaxations, from unlike sites and from random leaps. At each charge of the main search another learned potential relaxed 45 starts. DFT relaxed 15 structures: the lowest of those and some sites picked for their strain or bonding, and at other charges its own lowest. The perfect crystal was searched likewise, with 5 in DFT.", "known_errors": "This kind of calculation missed its small check against measurements. In Si, r²SCAN binds neutral O 44% and neutral B 90% more strongly than measured, and neutral Au 53% more weakly, though measurements average over sites. A weaker check of sites, mostly against images of nitride alloys, passed with 9 of 10: in eight cases in GaN, AlN and diamond (four from one experiment) r²SCAN puts the solute on the observed side of the core, as its size alone would, and in GaN it picks the dislocation that gathers more Al, but not the one that gathers more Mg. Binding energies in other hosts, and the charge levels, are unchecked. In 15 repeats, a cell with 1.8 times the atoms changed r²SCAN's binding by 0.025 eV (3%) on average, and by up to 0.08 eV (20%) for a charged dopant in GaAs. In 5, a longer line changed it by 0.016 eV (1%) on average. In 29 random cases, two searches from different seeds, one twice as wide and neither with exchanges of atoms, gave main values within 0.05 eV in 25. For a vacancy and an interstitial in SiC they differed by 0.6 and 0.7 eV (19 and 66%). In 6 cases the energy at some charge differed by over 0.1 eV, so the other charges and the levels are less sure. On 67 bindings in 14 semiconductors, r²SCAN in VASP differed by 0.024 eV (2%) on average, and at most by 0.18 eV (43%), for Cu in InP. That leaves out five in which VASP ended in another spin state, and those in which it gave no value. In 58 tests of r²SCAN, PBEsol and RPBE on small cells, these settings gave forces within 0.5% of those at 600 eV with the default cores.", "charge": {"at_the_core": -1, "in_the_perfect_crystal": -1}, "binding_energy_eV": {"r²SCAN": 1.38, "HSE06": 1.17, "dielectric-dependent r²SCAN hybrid": 1.13}, "by_charge": {"+2": {"r²SCAN at the core": "not calculated", "r²SCAN in the perfect crystal": "4 N at 1.80–1.82 Å, 0.0 μB, and metastable, as freeing carriers to a band gains 0.09 eV"}, "+1": {"r²SCAN at the core": "3 N at 1.72–1.93 Å, 3.0 μB", "r²SCAN in the perfect crystal": "4 N at 1.90 Å, 5.0 μB", "binding_eV": {"r²SCAN": 2.3, "HSE06": 2.26}}, "0": {"r²SCAN at the core": "3 N at 1.77–1.99 Å, 2.0 μB", "r²SCAN in the perfect crystal": "4 N at 1.93–1.97 Å, 4.0 μB", "binding_eV": {"r²SCAN": 1.82, "HSE06": 1.56}}, "−1": {"r²SCAN at the core": "3 N at 1.90–1.96 Å, 3.0 μB", "r²SCAN in the perfect crystal": "4 N at 2.01–2.02 Å, 3.0 μB", "binding_eV": {"r²SCAN": 1.38, "HSE06": 1.17}}, "−2": {"r²SCAN at the core": "4 N + 1 Al at 2.07–2.56 Å, 2.0 μB", "r²SCAN in the perfect crystal": "4 N at 2.04–2.12 Å, 2.0 μB", "binding_eV": {"r²SCAN": 3.14, "HSE06": 2.98}}}, "charge_levels": {"about": "Transitions between the charges that count, in eV above the perfect crystal's valence edge, so with no shallow, hydrogen-like ones. HSE06 has only the charges that r²SCAN makes stable in or near its gap, at the core or in the crystal. The core's are given only within the window in which the clean core stays neutral, as judged by the clean array's bands and by opening or forming a bond to trap two carriers, with like trials of one. Here it's narrowed by a deeper trap, which separate runs found by relaxing a guest's charged form without the guest.", "r²SCAN": {"crystal's_gap": 4.91, "in_the_perfect_crystal": {"+1/0": 0.55, "0/−1": 1.86, "−1/−2": 4.73}, "window": [0.9, 3.23], "at_the_core": {"+1/0": 1.03, "0/−1": 2.3, "−1/−2": 2.97}, "binding_eV_with_the_Fermi_level_at_the_window's_ends": [1.95]}, "HSE06": {"crystal's_gap": 5.59, "in_the_perfect_crystal": {"+1/0": 0.56, "0/−1": 2.11, "−1/−2": 5.55}, "window": [1.35, 3.78], "at_the_core": {"0/−1": 2.5, "−1/−2": 3.74}, "binding_eV_with_the_Fermi_level_at_the_window's_ends": [1.56, 1.21]}}, "by_place": {"about": "r²SCAN's binding at each unlike place that it relaxed, with the charge 0 there and in the perfect crystal.", "columns": ["x from the core's middle (Å)", "y", "the clean site's volume (% over the crystal's)", "nearest atoms", "binding (eV)"], "rows": [[0.1, 4.1, 6.3, "3 N at 1.77–1.99 Å, with 2 μB, for 4 in the crystal", 1.82], [-0.1, -3.8, 15.1, "4 N at 1.97–2.31 Å, with 2 μB, for 4 in the crystal", 1.09], [1.5, 5.1, -8.5, "4 N at 1.82–2.04 Å, with 2 μB, for 4 in the crystal"], [7.7, -8.6, -0.1, "4 N at 1.93–1.96 Å", 0.04, "between the dislocations"]]}, "structures_in_r²SCAN": {"about": "Of the main states. Atoms are given in Å from the guest, with z along the line, and at the core y normal to {1-100}. The crystal's nearest neighbours are 1.89 Å apart. A Löwdin charge depends on its basis, and suits only a comparison of the two places.", "clean_core": {"period_ang": 4.98, "in_4.98_ang_of_line": {"rings_of_3_4_5_or_7_atoms": {"4": 2}, "atoms_without_their_four_usual_neighbours": {"Al bonded to 3 N": 2, "N bonded to 3 Al": 2}}, "shortest_and_longest_bonds_ang": {"Al–N": [1.78, 2.21]}, "least_and_greatest_bond_angle_deg": [82, 145]}, "at_the_core": {"ang_from_the_core's_middle": 4.2, "side": "the extra half-plane's (compressed)", "clean_site's_Voronoi_volume_percent_over_the_crystal's": 6.3, "clean_site's_neighbours": {"N": 3}, "electron's_potential_energy_at_the_clean_site_over_the_far_atoms'_eV": -0.55, "nearest_atoms": "3 N at 1.90–1.96 Å", "ang_off_its_site": 0.13, "host_atoms_that_moved_over_0.3_bonds": 0, "Lowdin_charge_e": 1.18, "moment_added_to_the_cell_muB": 3.0, "guest's_Hirshfeld_moment_muB": 2.36, "charge_correction_eV": 0.05, "atoms": ["Co 0.00 0.00 0.00", "N -1.66 0.87 -0.31", "N -0.31 -0.21 1.87", "N 1.31 0.97 -1.09", "Al 1.24 0.77 2.06", "N 0.85 -2.45 0.59", "Al -0.96 -2.18 1.32", "Al -1.49 0.80 -2.16", "Al 2.76 -0.06 -0.80", "Al 0.77 -2.50 -1.31", "N 2.74 -0.01 1.08", "Al 1.40 2.61 -0.29", "Al -1.59 2.60 0.23", "Al -2.99 -0.04 0.74", "N -0.21 -0.10 -3.20", "N -1.09 -2.47 -1.84", "N -2.68 -1.84 0.48", "Al -1.57 0.82 2.78", "Al 1.34 0.82 -2.90", "Al 2.43 -1.79 1.35", "N 1.35 2.59 1.59"]}, "in_the_perfect_crystal": {"nearest_atoms": "4 N at 2.01–2.02 Å", "ang_off_its_site": 0.0, "host_atoms_that_moved_over_0.3_bonds": 0, "Lowdin_charge_e": 1.23, "moment_added_to_the_cell_muB": 3.0, "guest's_Hirshfeld_moment_muB": 2.48, "charge_correction_eV": 0.06, "atoms": ["Co 0.00 0.00 0.00", "N 1.65 -0.95 -0.64", "N 0.00 1.91 -0.64", "N -1.65 -0.95 -0.64", "N 0.00 0.00 2.02", "Al -1.55 -0.89 2.48", "Al 1.55 -0.89 2.48", "Al 0.00 1.79 2.48", "Al -1.55 -0.90 -2.49", "Al 0.00 1.79 -2.49", "Al 1.55 -0.90 -2.49", "N 0.00 0.00 -3.10", "Al -3.10 -0.01 -0.01", "Al -1.55 2.69 -0.01", "Al -1.56 -2.69 -0.01", "Al 1.56 -2.68 -0.01", "Al 3.10 -0.01 -0.01", "Al 1.55 2.69 -0.01"]}}, "run_times": ["r²SCAN relaxation of the host alone in the dipole's cell, with a search for lower electronic states, in our DFT code (672 atoms): 486 s on 16 vCPUs (AMD EPYC).", "a search of a defect's sites and shapes, with the learned potential PET-OMat, 2 runs (672 atoms): 113 to 136 s each on 16 vCPUs (Intel Xeon).", "r²SCAN relaxation of the defect in the dipole's cell, with a search for lower electronic states, in our DFT code, 15 runs (672 atoms): 39 to 138 s each on one H100.", "relaxations with a learned potential, and not DFT, 10 runs (672 atoms): 7 to 22 s each on one shared H100.", "r²SCAN relaxation of the host after the guest has left, in the dipole's cell, with a search for lower electronic states, in our DFT code (672 atoms): 30 s on one H100.", "HSE06 single point of the defect in the dipole's cell, with a search for lower electronic states, in our DFT code, 4 runs (672 atoms): 62 to 196 s each on one H100.", "HSE06 single point of the host alone in the dipole's cell, with a search for lower electronic states, in our DFT code (672 atoms): 36 s on one H200.", "r²SCAN relaxation of carriers that the clean core traps, in the dipole's cell, with a search for lower electronic states, in our DFT code, 10 runs (672 atoms): 602 to 3,922 s each on 16 vCPUs (AMD EPYC, Intel Xeon).", "HSE06 single point of carriers that the clean core traps, in the dipole's cell, with a search for lower electronic states, in our DFT code, 2 runs (672 atoms): 37 to 50 s each on one H200.", "r²SCAN relaxation of the host after the guest has left, in the dipole's cell, with a search for lower electronic states, in our DFT code (672 atoms): 1,086 s on 16 vCPUs (Intel Xeon).", "HSE06 single point of carriers that the clean core traps, in the dipole's cell, with a search for lower electronic states, in our DFT code, 4 runs (672 atoms): 1,436 to 2,015 s each on 32 vCPUs (Intel Xeon).", "dielectric-dependent r²SCAN hybrid single point of the defect in the dipole's cell, with a search for lower electronic states, in our DFT code (672 atoms): 208 s on one H100.", "dielectric-dependent r²SCAN hybrid single point of the host alone in the dipole's cell, with a search for lower electronic states, in our DFT code (672 atoms): 53 s on one H200.", "r²SCAN relaxation of the host alone in the perfect supercell, with a search for lower electronic states, in our DFT code (672 atoms): 371 s on 16 vCPUs (AMD EPYC).", "r²SCAN relaxation of the defect in the perfect supercell, with a search for lower electronic states, in our DFT code, 5 runs (672 atoms): 39 to 204 s each on one H100.", "HSE06 single point of the defect in the perfect supercell, with a search for lower electronic states, in our DFT code, 5 runs (672 atoms): 88 to 433 s each on one H100.", "HSE06 single point of the host alone in the perfect supercell, with a search for lower electronic states, in our DFT code (672 atoms): 45 s on one H200.", "dielectric-dependent r²SCAN hybrid single point of the defect in the perfect supercell, with a search for lower electronic states, in our DFT code (672 atoms): 80 s on one H100.", "dielectric-dependent r²SCAN hybrid single point of the host alone in the perfect supercell, with a search for lower electronic states, in our DFT code (672 atoms): 54 s on one H200."]}